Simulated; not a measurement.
{"formula": "Cr2MnRu", "space_group": "Pmmm", "property": "optical response and colour of a metal", "method": {"name": "r²SCAN", "program": "dft", "known_error": "In our tests on 21 metals, its reflectance near 633 nm missed the measured one by 4 percentage points in the median, but by 19 to 28 in copper, TiN and AuAl₂, and in an earlier test by 38 in VN."}, "notes": ["The spectrum is that of independent particles, without local fields or spin–orbit coupling. The free electrons' damping isn't calculated, but taken as 0.1 eV. The transitions between bands are smeared by 0.1 eV, and their lifetimes, which would smooth peaks and dips, are left out.", "A reflectance is a flat surface's at normal incidence, and the colour is that of its mirror reflection in daylight. They and ε are means over polarisations. The film is free-standing and has that mean ε, and the sunlight is AM1.5G. The sphere is far smaller than the wavelength, and a value for a range is a mean over photon energy. The dip is the lowest clear local minimum from 390 to 750 nm, and its place is only rough.", "These are the figures of the magnetic order that is given, and can change much with that order. The plasma energy and colour can be far off if the moments are false.", "The lowest plasmon is taken as the first energy at which ε₁ rises through zero with an ε₂ under 2, or under 5 if that zero is sharp. The strongest peak of energy loss can lie far higher. Over 8 eV ε₁ often grazes zero, so the plasmon can be many eV wide, and another zero could have counted. Its energy hasn't been tested against measurement.", "The remaining notes are on the crystal's structure and ground state.", "r²SCAN puts the magnetic metals Cr, Fe and Co too low in energy beside many of their compounds, so one that has been made can seem unstable, most of all where that element is among its competing phases.", "r²SCAN can give a metal moments that are too large, or that the real one lacks, and can choose the wrong order.", "r²SCAN's large moments on Cr made several metals' volumes over 5% too large in our tests."], "values": {"unscreened_plasma_energy_of_free_electrons_eV": 3.78, "least_unscreened_plasma_energy_over_polarisations_eV": 3.59, "polarisation_of_plasmon_and_onset": "along a", "lowest_plasmon_eV": 9.78, "interband_onset_eV": null, "reflectance_percent": {"450 nm": 53, "550 nm": 52, "633 nm": 54, "650 nm": 54}, "permittivity_at_633_nm": {"ε1": 6.8, "ε2": 25}, "dip_in_reflectance": {"wavelength_nm": 550, "reflectance_percent": 52}, "interband_ε2": {"0.5 eV": 49, "0.75 eV": 33, "1 eV": 33, "1.25 eV": 30, "1.5 eV": 25, "2 eV": 24, "3 eV": 22, "5 eV": 11}, "colour_CIELAB": {"L*": 78, "a*": 1, "b*": -1, "C*": 1}, "sunlight_absorbed_by_an_opaque_piece_percent": 44, "daylight_through_a_10_nm_film_percent": 19, "width_of_hyperbolic_range_eV": 0.0, "absorption_of_a_small_sphere_in_water_um2_per_um3": {"400 to 700 nm": 9.9, "700 to 1350 nm": 4.6}, "mean_interband_ε2_from_800_to_2500_nm": 32}, "structure": {"cell": {"a": 2.991, "b": 4.224, "c": 4.257}, "sites": [["Cr", "1a", 0, 0, 0], ["Cr", "1f", 0.5, 0.5, 0], ["Mn", "1d", 0.5, 0, 0.5], ["Ru", "1g", 0, 0.5, 0.5]], "relaxed_in": "r²SCAN", "starting_structure": "a calculated one from the Alexandria database"}, "ground_state": {"method": "r²SCAN", "program": "dft", "energy_above_hull_meV_per_atom": 56, "magnetic_order": "ferrimagnetic"}, "notes_on_the_results": {"notes": ["The free electrons' plasma energy is 3.78 eV (4.1 along a, 3.6 along b and 3.6 along c). The plasmon is given for light polarised along a, where the crystal conducts best. That polarisation's ε₁ first rises through zero at 1.04 eV, but with an ε₂ of 33 that is too damped to count as a plasmon. The lowest zero that is sharp, or has little loss, is the plasmon at 9.78 eV.", "For light polarised along a, the ε₂ of the transitions between bands is already over 1 at 0.3 eV, the lowest energy that is looked at, so no onset is given. A clear window, in which it stays under 1 just above the plasmon, is looked for only where the plasmon lies under 5 eV.", "The absorption of a small sphere of it in water has no strong, clear peak between 0.5 and 5 eV, but rises to 43 μm² per μm³ by 5 eV. The sphere's plasmon needs ε₁ near −3.5 and a small ε₂.", "From 3.16 eV to 3.89 eV, ε₁ is negative for one polarisation and positive for another, and that is the widest of several such stretches. But to count as hyperbolic it has to be larger in size than ε₂ in both, and no such range is 0.05 eV wide. Within that stretch it comes nearest at 3.61 eV, where ε is −1.4 + 21i along a, 1.3 + 19i along b and 1.0 + 19i along c."]}, "run_times": {"this_property": ["r²SCAN single point with independent-particle optics (4 atoms, 3,872 k-points, 1,936-point k-mesh for the optics, 71 bands, k·p interpolation between the k-points, spin-polarised): 60 s on 16 vCPUs (Intel Xeon)."]}}